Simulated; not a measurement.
{"formula": "Ga2Se3", "space_group": "Cc", "property": "point defect", "of": {"defect": "As on Se's site", "site": ["Se", "4a", 0.1617, 0.0782, 0.3849]}, "method": {"name": "HSE06 supercell at one k-point, with the atoms held where r²SCAN left them after a search in PBEsol, and corrected for its size", "program": "VASP 6.6.1, with our DFT code for the band gap and the permittivities, and pydefect 0.10.1 for the correction", "known_error": "Only two deep acceptors' levels were checked, which were 0.06 and 0.13 eV deeper than measured; it binds localised holes less deeply than our study in r²SCAN, by up to 2 eV in the widest gaps."}, "notes": ["Charges from +1 to −1 were calculated, in a supercell of 50 atoms whose images lie 10.9 Å apart. There, at one mean-value k-point, away from Γ, VASP relaxed nine defect structures with PBEsol, and then, with r²SCAN, the best at each charge that the defect held. A relaxation stops, often at its first step in the second functional, once it is predicted to gain under 4 meV more in the first or 8 meV in the second, and that gain is counted. One that runs out of steps may have up to 50 meV left. The size correction (after Kumagai and Oba) uses a static permittivity of 9.5 to 12.0 by axis. Of three sites it is on the one that is lowest at a charge of −1, by 0.01 and 0.65 eV in PBEsol. Its other charges were started only there, and on another site its levels may differ.", "Only the nearest neighbours are listed, so longer bonds may be left out.", "The remaining notes are on the crystal's structure and ground state.", "The gap in r²SCAN is typically 20 to 30% too narrow, by our tests."], "caution": "The crystal's structure or ground state is in some doubt; see the notes after the results.", "values": {"host_band_gap_eV": 2.11, "stable_charges": [0, -1], "further_charges_may_be_stable": true, "transition_levels": [{"charges": "0/-1", "above_valence_band_eV": 0.55, "below_conduction_band_eV": 1.56}]}, "structure": {"cell": {"a": 6.727, "b": 11.829, "c": 6.696, "beta": 108.6}, "sites": [["Ga", "4a", 0, 0.085, 0], ["Ga", "4a", 0.032, 0.2514, 0.5036], ["Se", "4a", 0.1342, 0.4146, 0.3631], ["Se", "4a", 0.145, 0.2565, 0.8898], ["Se", "4a", 0.1617, 0.0782, 0.3849]], "relaxed_in": "r²SCAN", "starting_structure": "a measured one from the Crystallography Open Database"}, "ground_state": {"method": "r²SCAN", "program": "our DFT code", "energy_above_hull_meV_per_atom": 0, "magnetic_order": "none"}, "notes_on_the_results": {"notes": ["VASP then ran HSE06 on three of the defect's structures and on the perfect cell, with the atoms held. Those are the states that were stable in r²SCAN or might become so, and the hybrid hasn't tested any other charge. The valence-band top is the perfect cell's highest level, moved by r²SCAN's step from its k-point to the true top, and the gap of 2.1 eV is HSE06's by our DFT code.", "As the Fermi level rises through the gap, the defect's charge goes from 0 to −1. (0/−1) lies 0.55 eV above the valence-band top and 1.56 eV below the conduction-band bottom. No positive state was found to be stable in the gap (but no starting structure put a second hole into the first one's distortion).", "Counting from the valence-band top, the study from r²SCAN's energies, in the same gap, has (0/−1) at 0.61 eV. That study's energy at a charge of 0 isn't plain r²SCAN's, whose self-interaction tends to spread a carrier. The trapped hole's energy is taken from its orbital, as calculated in the same structure without that carrier.", "At a charge of −1, it has 3 Ga at 2.41 Å, where Se had 3 Ga at 2.46 Å. At a charge of 0, with one unpaired electron and 58% of the atoms' spin on one As, it has 3 Ga at 2.43 Å, where Se had 3 Ga at 2.46 Å.", "With self-interaction taken out, the study in r²SCAN traps a hole 0.61 eV from the valence-band top, at a charge of 0. Methods can differ by half an eV or more on such a carrier, even on one structure.", "The remaining notes are on the crystal's structure and ground state.", "Only estimates put some other structures of this formula higher, so one may still be lower. They rest partly on a stored DFT result in VASP's r²SCAN, shifted by a fit to the scale of our DFT code's r²SCAN, and partly on a structure that a learned potential relaxed, and DFT didn't."]}, "run_times": {"this_property": ["Our DFT code, r²SCAN single point (10 atoms, 36 k-points): 5 s on 4 vCPUs (AMD EPYC 9R05).", "Our DFT code, HSE06 single point with band energies (10 atoms, 36 k-points, bands at 1 k-point): 69 s on 16 vCPUs (AMD EPYC).", "Our DFT code, r²SCAN single point with band energies (10 atoms, 80 k-points, bands at 4 k-points): 47 s on 4 vCPUs (Intel Xeon).", "Our DFT code, r²SCAN DFPT Γ-point phonons, permittivity and Born charges with their ground state (10 atoms, 4×4×4 k-mesh, 6×6×6 k-mesh for the density and further k-points of its own for the field's response): 2.1 min on 16 vCPUs (AMD EPYC).", "pydefect, finite-size charge corrections, 15 runs: 2 to 4 s each on 4 vCPUs (AMD EPYC), summing to 41 s.", "Its runs, timed or not, include those on the perfect crystal, and the semilocal search for the defect's structures."]}}